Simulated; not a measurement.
{"formula": "Cs2HgZn2Se4", "space_group": "C2/m", "property": "effective masses", "method": {"name": "r²SCAN+rVV10 without spin–orbit coupling or phonons, as the bare bands' conductivity masses, averaged over each edge's carriers at 300 K", "program": "The DFT code and BoltzTraP2 26.3.1", "known_error": "In our tests against HSE06 with spin–orbit coupling, r²SCAN's mean masses were 8% off for the electrons of 12 semiconductors and 13% off for the holes of nine, which were mostly too light."}, "notes": ["A carrier's mass is the harmonic mean over directions.", "The distance to the next band is the least at one k-point, among the states within 0.1 eV of the edge.", "Coordinates of k are in the reciprocal axes of the conventional cell.", "The remaining notes are on the crystal's structure and ground state.", "The gap in r²SCAN+rVV10 is typically 20 to 30% too narrow, by our tests."], "structure": {"cell": {"a": 16.893, "b": 4.069, "c": 8.004, "beta": 108.31}, "sites": [["Cs", "4i", 0.1252, 0, 0.5277], ["Hg", "2a", 0, 0, 0], ["Zn", "4i", 0.3253, 0, 0.0149], ["Se", "4i", 0.2149, 0, 0.172], ["Se", "4i", 0.4692, 0, 0.2075]], "relaxed_in": "r²SCAN+rVV10", "starting_structure": "a calculated one from the Alexandria database"}, "values": {"electron_mass_mₑ": 0.33, "electron_masses_by_direction_mₑ": {"along b": 0.26, "at 22° from c": 0.33, "at 12° from [101]": 0.48}, "electron_density_of_states_mass_mₑ": 0.31, "effective_density_of_conduction_states_at_300_K_per_cm3": 4.4e+18, "conduction_bottom_at": "Γ", "distance_to_the_next_conduction_band_eV": 1.06, "hole_mass_mₑ": 0.88, "hole_masses_by_direction_mₑ": {"along b": 0.3, "at 21° from the normal to the ab plane": 14, "along [10−1]": 47}, "hole_density_of_states_mass_mₑ": 3.6, "effective_density_of_valence_states_at_300_K_per_cm3": 1.7e+20, "valence_top_at": "zone-boundary point k = (1, 0, −0.5)", "distance_to_the_next_valence_band_eV": 0.73}, "ground_state": {"method": "r²SCAN+rVV10", "program": "dft", "energy_above_hull_meV_per_atom": 51, "magnetic_order": "none"}, "run_times": {"this_property": ["r²SCAN+rVV10 single point with band energies, 6 runs (9 atoms, 36 k-points): from 9 s (bands at 58 k-points) to 25 s (bands at 320 k-points) on 16 vCPUs (Intel Xeon), summing to 90 s.", "BoltzTraP2, band interpolation and Boltzmann transport (9 atoms, 2 bands, 720 irreducible k-points): 27 s on 4 vCPUs (AMD EPYC).", "Together these used 26 vCPU-minutes."]}}